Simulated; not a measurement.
{"material": "amorphous Ca₀.₈Ti₀.₂O₁.₂ on 4H-SiC", "family": "amorphous insulators on GaN and silicon carbide", "design": {"channel": "4H-SiC", "host": "Ca", "guest": "Ti", "share": 0.2, "nitrogen": 0}, "what": "one periodic stack of amorphous Ca₀.₈Ti₀.₂O₁.₂ and 4H-SiC(0001), with two interfaces", "formula": "Ca36Ti9C120H24O66Si120", "method": "Quenched from the melt with the learned potential PET-MAD, and partly relaxed in r²SCAN with the channel's inner planes held. The barriers use this stack's line-up, HSE06 edges for the channel, and dielectric-dependent PBE0 edges for the vibrating glass. The channel is two mirrored halves, whose backs are capped with hydrogen and face each other across a gap.", "check_against_measurements": {"summary": "Barriers for holes were compared with 18 photoemission values from three groups, mostly of simple oxides on GaN. A change of insulator within one group's values was 0.63 eV off, against 1.03 eV for predicting no change, but among the metal oxides alone it was hardly better than predicting no change. Barriers for electrons failed the same check (1.6 eV off, no better than no change), and oxynitrides, the interface's own dipole and the other properties are unchecked.", "properties": {"barrier for holes": {"bar": "missed, with an error in a change of 0.63 eV, where 0.5 was allowed and predicting no change gives 1.03", "least_change_taken_as_resolved": "0.65 eV"}}, "failed": {"barrier for electrons": "an error in a change of 1.63 eV, against a bar of 0.50 and 1.60 for predicting no change"}}, "known_limit": "Against 12 measured cases on GaN and SiC, ten of this method's conduction edges were within about 0.8 eV, as often high as low. MgO's was about 3 eV too low, and that of an oxide of Al and Ti 1.5 eV too high. So a change in the barrier for electrons between insulators was no better than predicting none.", "caveats": ["By our own rule, a cell is partly crystallised if its cations' strongest Bragg peak is over half a perfect crystal's. Glassy ones have 0.15 to 0.4 of it, and some lie between.", "The hybrid's gaps of these glasses can miss those of real films by about 2 eV either way. Silica's is 9.9 eV against a measured 8.9 (Afanas'ev and Stesmans, 2000), and MgO's barriers on GaN are 2.3 eV for holes and 0.1 for electrons, against a measured 1.2 and 2.8 (Supardan and colleagues, 2019)."], "quench_ps": 13.8, "partly_crystallised": false, "strongest_bragg_peak_of_the_cations": 0.242, "barriers_ev": {"electrons": -0.935, "holes": 3.192}, "r2scan_gap_at_one_k_point_ev": 0.072, "largest_force_left_ev_angstrom": 0.068, "structure_from_learned_potential": {"lattice_angstrom": [[9.228, 5.328, 0.0], [-9.228, 5.328, 0.0], [0.0, 0.0, 51.976]], "sites_fractional": [["Si", 0.0014, 0.5012, 0.5284], ["Si", 0.1663, 0.833, 0.5283], ["Si", 0.9988, 0.9961, 0.5269], ["Si", 0.1639, 0.3303, 0.527], ["Si", 0.3292, 0.663, 0.5277], ["Si", 0.3321, 0.1657, 0.5273], ["Si", 0.4966, 0.5049, 0.5273], ["Si", 0.6757, 0.8355, 0.5268], ["Si", 0.4993, 0.9992, 0.5285], ["Si", 0.6677, 0.3346, 0.5267], ["Si", 0.832, 0.6666, 0.5277], ["Si", 0.8311, 0.1676, 0.5267], ["C", 0.1667, 0.6676, 0.5154], ["C", 0.3334, 0.9991, 0.5156], ["C", 0.1652, 0.164, 0.5151], ["C", 0.3294, 0.4987, 0.5147], ["C", 0.5018, 0.8317, 0.5166], ["C", 0.4995, 0.3358, 0.5158], ["C", 0.667, 0.6663, 0.5148], ["C", 0.836, 0.0027, 0.5145], ["C", 0.6636, 0.1659, 0.515], ["C", 0.8343, 0.5012, 0.5155], ["C", 0.9992, 0.8308, 0.5152], ["C", 0.999, 0.3341, 0.5152], ["Si", 0.1665, 0.6668, 0.4792], ["Si", 0.3333, 0.9997, 0.4793], ["Si", 0.1662, 0.166, 0.4789], ["Si", 0.3324, 0.4999, 0.4788], ["Si", 0.5001, 0.833, 0.4795], ["Si", 0.4998, 0.3338, 0.4792], ["Si", 0.6667, 0.6665, 0.4788], ["Si", 0.834, 0.0006, 0.4786], ["Si", 0.6657, 0.1663, 0.4789], ["Si", 0.8338, 0.5005, 0.4791], ["Si", 0.9999, 0.8327, 0.479], ["Si", 0.9999, 0.3338, 0.479], ["C", 0.1667, 0.5, 0.4668], ["C", 0.3333, 0.8333, 0.4668], ["C", 0.1667, 1.0, 0.4668], ["C", 0.3333, 0.3333, 0.4668], ["C", 0.5, 0.6667, 0.4668], ["C", 0.5, 0.1667, 0.4668], ["C", 0.6667, 0.5, 0.4668], ["C", 0.8333, 0.8333, 0.4668], ["C", 0.6667, 1.0, 0.4668], ["C", 0.8333, 0.3333, 0.4668], ["C", 0.0, 0.6667, 0.4668], ["C", 0.0, 0.1667, 0.4668], ["Si", 0.1667, 0.5, 0.4304], ["Si", 0.3333, 0.8333, 0.4304], ["Si", 0.1667, 1.0, 0.4304], ["Si", 0.3333, 0.3333, 0.4304], ["Si", 0.5, 0.6667, 0.4304], ["Si", 0.5, 0.1667, 0.4304], ["Si", 0.6667, 0.5, 0.4304], ["Si", 0.8333, 0.8333, 0.4304], ["Si", 0.6667, 1.0, 0.4304], ["Si", 0.8333, 0.3333, 0.4304], ["Si", 0.0, 0.6667, 0.4304], ["Si", 0.0, 0.1667, 0.4304], ["C", 0.1667, 0.6667, 0.4182], ["C", 0.3333, 0.0, 0.4182], ["C", 0.1667, 0.1667, 0.4182], ["C", 0.3333, 0.5, 0.4182], ["C", 0.5, 0.8333, 0.4182], ["C", 0.5, 0.3333, 0.4182], ["C", 0.6667, 0.6667, 0.4182], ["C", 0.8333, 0.0, 0.4182], ["C", 0.6667, 0.1667, 0.4182], ["C", 0.8333, 0.5, 0.4182], ["C", 0.0, 0.8333, 0.4182], ["C", 0.0, 0.3333, 0.4182], ["Si", 0.1667, 0.6667, 0.3819], ["Si", 0.3333, 0.0, 0.3819], ["Si", 0.1667, 0.1667, 0.3819], ["Si", 0.3333, 0.5, 0.3819], ["Si", 0.5, 0.8333, 0.3819], ["Si", 0.5, 0.3333, 0.3819], ["Si", 0.6667, 0.6667, 0.3819], ["Si", 0.8333, 0.0, 0.3819], ["Si", 0.6667, 0.1667, 0.3819], ["Si", 0.8333, 0.5, 0.3819], ["Si", 0.0, 0.8333, 0.3819], ["Si", 0.0, 0.3333, 0.3819], ["C", 1.0, 0.5, 0.3699], ["C", 0.1667, 0.8333, 0.3699], ["C", 0.0, 0.0, 0.3699], ["C", 0.1667, 0.3333, 0.3699], ["C", 0.3333, 0.6667, 0.3699], ["C", 0.3333, 0.1667, 0.3699], ["C", 0.5, 0.5, 0.3699], ["C", 0.6667, 0.8333, 0.3699], ["C", 0.5, 1.0, 0.3699], ["C", 0.6667, 0.3333, 0.3699], ["C", 0.8333, 0.6667, 0.3699], ["C", 0.8333, 0.1667, 0.3699], ["Si", 1.0, 0.5, 0.3335], ["Si", 0.1667, 0.8333, 0.3335], ["Si", 0.0, 0.0, 0.3335], ["Si", 0.1667, 0.3333, 0.3335], ["Si", 0.3333, 0.6667, 0.3335], ["Si", 0.3333, 0.1667, 0.3335], ["Si", 0.5, 0.5, 0.3335], ["Si", 0.6667, 0.8333, 0.3335], ["Si", 0.5, 1.0, 0.3335], ["Si", 0.6667, 0.3333, 0.3335], ["Si", 0.8333, 0.6667, 0.3335], ["Si", 0.8333, 0.1667, 0.3335], ["C", 0.1667, 0.6667, 0.3213], ["C", 0.3333, 0.0, 0.3213], ["C", 0.1667, 0.1667, 0.3213], ["C", 0.3333, 0.5, 0.3213], ["C", 0.5, 0.8333, 0.3213], ["C", 0.5, 0.3333, 0.3213], ["C", 0.6667, 0.6667, 0.3213], ["C", 0.8333, 0.0, 0.3213], ["C", 0.6667, 0.1667, 0.3213], ["C", 0.8333, 0.5, 0.3213], ["C", 0.0, 0.8333, 0.3213], ["C", 0.0, 0.3333, 0.3213], ["H", 0.1667, 0.6667, 0.3008], ["H", 0.3333, 0.0, 0.3008], ["H", 0.1667, 0.1667, 0.3008], ["H", 0.3333, 0.5, 0.3008], ["H", 0.5, 0.8333, 0.3008], ["H", 0.5, 0.3333, 0.3008], ["H", 0.6667, 0.6667, 0.3008], ["H", 0.8333, 0.0, 0.3008], ["H", 0.6667, 0.1667, 0.3008], ["H", 0.8333, 0.5, 0.3008], ["H", 0.0, 0.8333, 0.3008], ["H", 0.0, 0.3333, 0.3008], ["Si", 0.9997, 0.5022, 0.0032], ["Si", 0.1651, 0.8332, 0.9988], ["Si", 0.0019, 0.0043, 0.9976], ["Si", 0.1681, 0.3419, 0.9981], ["Si", 0.3355, 0.6702, 0.9995], ["Si", 0.3343, 0.1663, 0.9983], ["Si", 0.4993, 0.5, 0.9988], ["Si", 0.6659, 0.8291, 0.9989], ["Si", 0.5017, 0.0002, 0.9985], ["Si", 0.6653, 0.3343, 0.0008], ["Si", 0.832, 0.6663, 0.9987], ["Si", 0.8355, 0.1688, 0.0007], ["C", 0.1676, 0.6692, 0.0123], ["C", 0.3336, 0.9995, 0.0111], ["C", 0.1684, 0.1711, 0.0105], ["C", 0.3345, 0.5031, 0.0117], ["C", 0.502, 0.8354, 0.0118], ["C", 0.4989, 0.3326, 0.0115], ["C", 0.6664, 0.6651, 0.012], ["C", 0.8337, 0.0005, 0.011], ["C", 0.6673, 0.1676, 0.0118], ["C", 0.8314, 0.5005, 0.0128], ["C", 0.9997, 0.8355, 0.0109], ["C", 0.0002, 0.3344, 0.0127], ["Si", 0.1674, 0.6678, 0.0485], ["Si", 0.3331, 0.9998, 0.0477], ["Si", 0.1671, 0.1675, 0.0474], ["Si", 0.3338, 0.5005, 0.0479], ["Si", 0.5004, 0.8336, 0.048], ["Si", 0.4994, 0.3331, 0.0481], ["Si", 0.6665, 0.6664, 0.048], ["Si", 0.8336, 0.9998, 0.0478], ["Si", 0.6664, 0.1664, 0.0483], ["Si", 0.8324, 0.5003, 0.0488], ["Si", 1.0, 0.8341, 0.0476], ["Si", 0.0004, 0.333, 0.0488], ["C", 0.1667, 0.5, 0.0604], ["C", 0.3333, 0.8333, 0.0604], ["C", 0.1667, 1.0, 0.0604], ["C", 0.3333, 0.3333, 0.0604], ["C", 0.5, 0.6667, 0.0604], ["C", 0.5, 0.1667, 0.0604], ["C", 0.6667, 0.5, 0.0604], ["C", 0.8333, 0.8333, 0.0604], ["C", 0.6667, 1.0, 0.0604], ["C", 0.8333, 0.3333, 0.0604], ["C", 0.0, 0.6667, 0.0604], ["C", 0.0, 0.1667, 0.0604], ["Si", 0.1667, 0.5, 0.0969], ["Si", 0.3333, 0.8333, 0.0969], ["Si", 0.1667, 1.0, 0.0969], ["Si", 0.3333, 0.3333, 0.0969], ["Si", 0.5, 0.6667, 0.0969], ["Si", 0.5, 0.1667, 0.0969], ["Si", 0.6667, 0.5, 0.0969], ["Si", 0.8333, 0.8333, 0.0969], ["Si", 0.6667, 1.0, 0.0969], ["Si", 0.8333, 0.3333, 0.0969], ["Si", 0.0, 0.6667, 0.0969], ["Si", 0.0, 0.1667, 0.0969], ["C", 0.1667, 0.6667, 0.109], ["C", 0.3333, 0.0, 0.109], ["C", 0.1667, 0.1667, 0.109], ["C", 0.3333, 0.5, 0.109], ["C", 0.5, 0.8333, 0.109], ["C", 0.5, 0.3333, 0.109], ["C", 0.6667, 0.6667, 0.109], ["C", 0.8333, 0.0, 0.109], ["C", 0.6667, 0.1667, 0.109], ["C", 0.8333, 0.5, 0.109], ["C", 0.0, 0.8333, 0.109], ["C", 0.0, 0.3333, 0.109], ["Si", 0.1667, 0.6667, 0.1453], ["Si", 0.3333, 0.0, 0.1453], ["Si", 0.1667, 0.1667, 0.1453], ["Si", 0.3333, 0.5, 0.1453], ["Si", 0.5, 0.8333, 0.1453], ["Si", 0.5, 0.3333, 0.1453], ["Si", 0.6667, 0.6667, 0.1453], ["Si", 0.8333, 0.0, 0.1453], ["Si", 0.6667, 0.1667, 0.1453], ["Si", 0.8333, 0.5, 0.1453], ["Si", 0.0, 0.8333, 0.1453], ["Si", 0.0, 0.3333, 0.1453], ["C", 1.0, 0.5, 0.1573], ["C", 0.1667, 0.8333, 0.1573], ["C", 0.0, 0.0, 0.1573], ["C", 0.1667, 0.3333, 0.1573], ["C", 0.3333, 0.6667, 0.1573], ["C", 0.3333, 0.1667, 0.1573], ["C", 0.5, 0.5, 0.1573], ["C", 0.6667, 0.8333, 0.1573], ["C", 0.5, 1.0, 0.1573], ["C", 0.6667, 0.3333, 0.1573], ["C", 0.8333, 0.6667, 0.1573], ["C", 0.8333, 0.1667, 0.1573], ["Si", 1.0, 0.5, 0.1938], ["Si", 0.1667, 0.8333, 0.1938], ["Si", 0.0, 0.0, 0.1938], ["Si", 0.1667, 0.3333, 0.1938], ["Si", 0.3333, 0.6667, 0.1938], ["Si", 0.3333, 0.1667, 0.1938], ["Si", 0.5, 0.5, 0.1938], ["Si", 0.6667, 0.8333, 0.1938], ["Si", 0.5, 1.0, 0.1938], ["Si", 0.6667, 0.3333, 0.1938], ["Si", 0.8333, 0.6667, 0.1938], ["Si", 0.8333, 0.1667, 0.1938], ["C", 0.1667, 0.6667, 0.2059], ["C", 0.3333, 0.0, 0.2059], ["C", 0.1667, 0.1667, 0.2059], ["C", 0.3333, 0.5, 0.2059], ["C", 0.5, 0.8333, 0.2059], ["C", 0.5, 0.3333, 0.2059], ["C", 0.6667, 0.6667, 0.2059], ["C", 0.8333, 0.0, 0.2059], ["C", 0.6667, 0.1667, 0.2059], ["C", 0.8333, 0.5, 0.2059], ["C", 0.0, 0.8333, 0.2059], ["C", 0.0, 0.3333, 0.2059], ["H", 0.1667, 0.6667, 0.2265], ["H", 0.3333, 0.0, 0.2265], ["H", 0.1667, 0.1667, 0.2265], ["H", 0.3333, 0.5, 0.2265], ["H", 0.5, 0.8333, 0.2265], ["H", 0.5, 0.3333, 0.2265], ["H", 0.6667, 0.6667, 0.2265], ["H", 0.8333, 0.0, 0.2265], ["H", 0.6667, 0.1667, 0.2265], ["H", 0.8333, 0.5, 0.2265], ["H", 0.0, 0.8333, 0.2265], ["H", 0.0, 0.3333, 0.2265], ["O", 0.0057, 0.5096, 0.5596], ["O", 0.5114, 0.0077, 0.9671], ["Ca", 0.2947, 0.4715, 0.5865], ["Ca", 0.4811, 0.6641, 0.64], ["Ca", 0.1789, 0.0053, 0.5855], ["O", 0.2243, 0.3293, 0.8511], ["Ca", 0.3633, 0.7213, 0.7004], ["O", 0.8391, 0.1858, 0.968], ["Ca", 0.5134, 0.2433, 0.6994], ["Ca", 0.9797, 0.8302, 0.9403], ["Ca", 0.1752, 0.909, 0.8784], ["Ca", 0.1711, 0.6831, 0.5872], ["O", 0.3063, 0.5684, 0.6686], ["O", 0.1199, 0.2789, 0.6198], ["O", 0.9054, 0.0866, 0.7039], ["O", 0.3333, 0.1396, 0.6231], ["O", 0.5196, 0.5709, 0.7684], ["Ca", 0.4769, 0.6506, 0.9413], ["O", 0.442, 0.4474, 0.6159], ["O", 0.55, 0.1348, 0.6649], ["O", 0.9897, 0.498, 0.9711], ["O", 0.4983, 0.4946, 0.9678], ["O", 0.9841, 0.7245, 0.8568], ["O", 0.1466, 0.84, 0.64], ["Ca", 0.6565, 0.5038, 0.9388], ["O", 0.1596, 0.3211, 0.5582], ["Ti", 0.9803, 0.3173, 0.6286], ["O", 0.7676, 0.3392, 0.7017], ["O", 0.9922, 0.9812, 0.5586], ["O", 0.5252, 0.3941, 0.6658], ["O", 0.8146, 0.6828, 0.912], ["O", 0.6776, 0.3387, 0.968], ["O", 0.5169, 0.6562, 0.7132], ["O", 0.6732, 0.339, 0.5585], ["Ca", 0.6781, 0.7544, 0.8917], ["O", 0.1168, 0.6112, 0.7023], ["O", 0.9626, 0.9669, 0.6066], ["Ca", 0.4492, 0.4436, 0.8694], ["O", 0.0186, 0.4927, 0.6164], ["O", 0.7059, 0.841, 0.558], ["O", 0.8306, 0.6554, 0.9677], ["O", 0.8174, 0.1635, 0.6149], ["O", 0.1418, 0.7642, 0.9119], ["O", 0.4281, 0.3501, 0.8112], ["Ca", 0.3354, 0.9886, 0.9424], ["Ti", 0.9515, 0.7603, 0.6413], ["Ca", 0.6803, 0.9894, 0.9439], ["Ca", 0.3941, 0.9642, 0.639], ["O", 0.0057, 0.0123, 0.9662], ["O", 0.3334, 0.6777, 0.9684], ["Ca", 0.7476, 0.3729, 0.657], ["O", 0.486, 0.5168, 0.5584], ["Ti", 0.091, 0.1325, 0.7155], ["O", 0.5027, 0.9957, 0.5601], ["Ti", 0.2505, 0.2274, 0.8253], ["O", 0.2178, 0.1664, 0.6877], ["O", 0.8262, 0.6711, 0.5596], ["Ca", 0.9826, 0.1559, 0.5817], ["O", 0.7767, 0.6808, 0.7266], ["O", 0.6182, 0.8758, 0.6676], ["Ca", 0.3189, 0.3317, 0.7671], ["O", 0.8475, 0.7817, 0.8087], ["Ca", 0.0039, 0.3673, 0.7068], ["Ca", 0.1241, 0.6064, 0.6575], ["O", 0.1443, 0.1768, 0.7951], ["Ca", 0.4987, 0.3506, 0.5785], ["Ca", 0.7831, 0.954, 0.6344], ["Ca", 0.8422, 0.5047, 0.5862], ["Ca", 0.9311, 0.5939, 0.8937], ["Ca", 0.1562, 0.6352, 0.9436], ["O", 0.4962, 0.5166, 0.9078], ["O", 0.8227, 0.1658, 0.5578], ["Ca", 0.1897, 0.2044, 0.9445], ["O", 0.6737, 0.7798, 0.6062], ["O", 0.1666, 0.8364, 0.5597], ["Ca", 0.3544, 0.4195, 0.693], ["O", 0.8832, 0.6979, 0.6084], ["O", 0.1713, 0.3224, 0.726], ["Ti", 0.8414, 0.3487, 0.9548], ["O", 0.9007, 0.6093, 0.6628], ["O", 0.3204, 0.6551, 0.5595], ["O", 0.873, 0.9221, 0.8632], ["O", 0.3303, 0.1656, 0.5587], ["Ca", 0.1337, 0.0973, 0.6474], ["O", 0.9134, 0.8853, 0.6595], ["O", 0.9412, 0.3195, 0.6626], ["Ca", 0.0066, 0.956, 0.7821], ["Ca", 0.7601, 0.8328, 0.6965], ["Ti", 0.8551, 0.7722, 0.8445], ["Ca", 0.6667, 0.1694, 0.5841], ["Ca", 0.8989, 0.59, 0.7074], ["O", 0.1618, 0.8252, 0.967], ["Ca", 0.5185, 0.8149, 0.5799], ["O", 0.637, 0.34, 0.6151], ["O", 0.0891, 0.022, 0.741], ["O", 0.8655, 0.3983, 0.9222], ["Ti", 0.4788, 0.3241, 0.6331], ["Ti", 0.826, 0.8116, 0.5846], ["O", 0.6616, 0.8183, 0.9679], ["Ca", 0.0716, 0.1269, 0.8747], ["O", 0.3381, 0.1605, 0.9668], ["O", 0.5656, 0.8421, 0.9136], ["O", 0.372, 0.7647, 0.6155], ["O", 0.4812, 0.3842, 0.728], ["Ca", 0.6122, 0.5795, 0.8074], ["O", 0.6603, 0.6276, 0.8507], ["O", 0.1608, 0.3576, 0.9673], ["Ca", 0.7252, 0.1106, 0.6833], ["O", 0.2076, 0.07, 0.8451], ["O", 0.1629, 0.0649, 0.908], ["Ti", 0.5852, 0.5767, 0.7365]]}, "structure_after_r2scan": {"lattice_angstrom": [[9.228, 5.328, 0.0], [-9.228, 5.328, 0.0], [0.0, 0.0, 51.976]], "sites_fractional": [["Si", 0.0003, 0.4988, 0.5283], ["Si", 0.1654, 0.8312, 0.5281], ["Si", 0.997, 0.9936, 0.5268], ["Si", 0.1635, 0.3294, 0.5267], ["Si", 0.3296, 0.6619, 0.5276], ["Si", 0.3292, 0.163, 0.5274], ["Si", 0.4969, 0.5023, 0.5272], ["Si", 0.673, 0.8335, 0.5265], ["Si", 0.4985, 0.9993, 0.5286], ["Si", 0.6673, 0.3335, 0.5265], ["Si", 0.831, 0.6664, 0.5272], ["Si", 0.8314, 0.1657, 0.5263], ["C", 0.1662, 0.6658, 0.5157], ["C", 0.3323, 0.9978, 0.5159], ["C", 0.1635, 0.1623, 0.5152], ["C", 0.33, 0.4979, 0.5149], ["C", 0.5007, 0.8316, 0.5169], ["C", 0.498, 0.333, 0.516], ["C", 0.6657, 0.6651, 0.5148], ["C", 0.8346, 0.0001, 0.5146], ["C", 0.6637, 0.165, 0.5151], ["C", 0.8339, 0.5007, 0.5157], ["C", 0.9991, 0.8298, 0.5152], ["C", 0.9986, 0.3329, 0.5151], ["Si", 0.1665, 0.6664, 0.4791], ["Si", 0.3332, 0.9995, 0.4792], ["Si", 0.1658, 0.1655, 0.4788], ["Si", 0.3325, 0.4997, 0.4787], ["Si", 0.5, 0.833, 0.4794], ["Si", 0.4994, 0.3332, 0.4791], ["Si", 0.6665, 0.6662, 0.4786], ["Si", 0.8339, 0.0001, 0.4785], ["Si", 0.6656, 0.1661, 0.4788], ["Si", 0.8338, 0.5005, 0.479], ["Si", 1.0, 0.8326, 0.4788], ["Si", 0.9999, 0.3337, 0.4789], ["C", 0.1667, 0.5, 0.4668], ["C", 0.3333, 0.8333, 0.4668], ["C", 0.1667, 1.0, 0.4668], ["C", 0.3333, 0.3333, 0.4668], ["C", 0.5, 0.6667, 0.4668], ["C", 0.5, 0.1667, 0.4668], ["C", 0.6667, 0.5, 0.4668], ["C", 0.8333, 0.8333, 0.4668], ["C", 0.6667, 1.0, 0.4668], ["C", 0.8333, 0.3333, 0.4668], ["C", 0.0, 0.6667, 0.4668], ["C", 0.0, 0.1667, 0.4668], ["Si", 0.1667, 0.5, 0.4304], ["Si", 0.3333, 0.8333, 0.4304], ["Si", 0.1667, 1.0, 0.4304], ["Si", 0.3333, 0.3333, 0.4304], ["Si", 0.5, 0.6667, 0.4304], ["Si", 0.5, 0.1667, 0.4304], ["Si", 0.6667, 0.5, 0.4304], ["Si", 0.8333, 0.8333, 0.4304], ["Si", 0.6667, 1.0, 0.4304], ["Si", 0.8333, 0.3333, 0.4304], ["Si", 0.0, 0.6667, 0.4304], ["Si", 0.0, 0.1667, 0.4304], ["C", 0.1667, 0.6667, 0.4182], ["C", 0.3333, 0.0, 0.4182], ["C", 0.1667, 0.1667, 0.4182], ["C", 0.3333, 0.5, 0.4182], ["C", 0.5, 0.8333, 0.4182], ["C", 0.5, 0.3333, 0.4182], ["C", 0.6667, 0.6667, 0.4182], ["C", 0.8333, 0.0, 0.4182], ["C", 0.6667, 0.1667, 0.4182], ["C", 0.8333, 0.5, 0.4182], ["C", 0.0, 0.8333, 0.4182], ["C", 0.0, 0.3333, 0.4182], ["Si", 0.1667, 0.6667, 0.3819], ["Si", 0.3333, 0.0, 0.3819], ["Si", 0.1667, 0.1667, 0.3819], ["Si", 0.3333, 0.5, 0.3819], ["Si", 0.5, 0.8333, 0.3819], ["Si", 0.5, 0.3333, 0.3819], ["Si", 0.6667, 0.6667, 0.3819], ["Si", 0.8333, 0.0, 0.3819], ["Si", 0.6667, 0.1667, 0.3819], ["Si", 0.8333, 0.5, 0.3819], ["Si", 0.0, 0.8333, 0.3819], ["Si", 0.0, 0.3333, 0.3819], ["C", 1.0, 0.5, 0.3699], ["C", 0.1667, 0.8333, 0.3699], ["C", 0.0, 0.0, 0.3699], ["C", 0.1667, 0.3333, 0.3699], ["C", 0.3333, 0.6667, 0.3699], ["C", 0.3333, 0.1667, 0.3699], ["C", 0.5, 0.5, 0.3699], ["C", 0.6667, 0.8333, 0.3699], ["C", 0.5, 1.0, 0.3699], ["C", 0.6667, 0.3333, 0.3699], ["C", 0.8333, 0.6667, 0.3699], ["C", 0.8333, 0.1667, 0.3699], ["Si", 1.0, 0.5, 0.3335], ["Si", 0.1667, 0.8333, 0.3335], ["Si", 0.0, 0.0, 0.3335], ["Si", 0.1667, 0.3333, 0.3335], ["Si", 0.3333, 0.6667, 0.3335], ["Si", 0.3333, 0.1667, 0.3335], ["Si", 0.5, 0.5, 0.3335], ["Si", 0.6667, 0.8333, 0.3335], ["Si", 0.5, 1.0, 0.3335], ["Si", 0.6667, 0.3333, 0.3335], ["Si", 0.8333, 0.6667, 0.3335], ["Si", 0.8333, 0.1667, 0.3335], ["C", 0.1667, 0.6667, 0.3213], ["C", 0.3333, 0.0, 0.3213], ["C", 0.1667, 0.1667, 0.3213], ["C", 0.3333, 0.5, 0.3213], ["C", 0.5, 0.8333, 0.3213], ["C", 0.5, 0.3333, 0.3213], ["C", 0.6667, 0.6667, 0.3213], ["C", 0.8333, 0.0, 0.3213], ["C", 0.6667, 0.1667, 0.3213], ["C", 0.8333, 0.5, 0.3213], ["C", 0.0, 0.8333, 0.3213], ["C", 0.0, 0.3333, 0.3213], ["H", 0.1667, 0.6667, 0.3008], ["H", 0.3333, 0.0, 0.3008], ["H", 0.1667, 0.1667, 0.3008], ["H", 0.3333, 0.5, 0.3008], ["H", 0.5, 0.8333, 0.3008], ["H", 0.5, 0.3333, 0.3008], ["H", 0.6667, 0.6667, 0.3008], ["H", 0.8333, 0.0, 0.3008], ["H", 0.6667, 0.1667, 0.3008], ["H", 0.8333, 0.5, 0.3008], ["H", 0.0, 0.8333, 0.3008], ["H", 0.0, 0.3333, 0.3008], ["Si", 0.999, 0.5009, 0.0032], ["Si", 0.1658, 0.8336, 0.9994], ["Si", 0.0021, 0.0044, 0.998], ["Si", 0.1683, 0.3415, 0.9985], ["Si", 0.3367, 0.6696, 0.9997], ["Si", 0.3349, 0.1667, 0.9989], ["Si", 0.5002, 0.5002, 0.9989], ["Si", 0.6662, 0.8292, 0.9993], ["Si", 0.5018, 0.0003, 0.999], ["Si", 0.6661, 0.3345, 0.0011], ["Si", 0.8328, 0.6668, 0.9992], ["Si", 0.8353, 0.1689, 0.001], ["C", 0.1675, 0.6681, 0.0121], ["C", 0.3339, 0.9994, 0.0114], ["C", 0.1684, 0.1707, 0.0108], ["C", 0.3351, 0.5025, 0.0119], ["C", 0.502, 0.8352, 0.012], ["C", 0.4995, 0.3329, 0.0117], ["C", 0.6666, 0.665, 0.0121], ["C", 0.8336, 0.0004, 0.0111], ["C", 0.6671, 0.1675, 0.012], ["C", 0.8318, 0.5006, 0.013], ["C", 1.0, 0.8356, 0.0112], ["C", 0.0003, 0.334, 0.0128], ["Si", 0.1674, 0.6675, 0.0485], ["Si", 0.3334, 0.9998, 0.0479], ["Si", 0.1672, 0.1676, 0.0475], ["Si", 0.334, 0.5005, 0.048], ["Si", 0.5005, 0.8337, 0.0481], ["Si", 0.4998, 0.3334, 0.0481], ["Si", 0.6666, 0.6664, 0.0481], ["Si", 0.8336, 0.9999, 0.0479], ["Si", 0.6665, 0.1665, 0.0484], ["Si", 0.8326, 0.5004, 0.0488], ["Si", 0.0001, 0.8342, 0.0477], ["Si", 0.0004, 0.333, 0.0488], ["C", 0.1667, 0.5, 0.0604], ["C", 0.3333, 0.8333, 0.0604], ["C", 0.1667, 1.0, 0.0604], ["C", 0.3333, 0.3333, 0.0604], ["C", 0.5, 0.6667, 0.0604], ["C", 0.5, 0.1667, 0.0604], ["C", 0.6667, 0.5, 0.0604], ["C", 0.8333, 0.8333, 0.0604], ["C", 0.6667, 1.0, 0.0604], ["C", 0.8333, 0.3333, 0.0604], ["C", 0.0, 0.6667, 0.0604], ["C", 0.0, 0.1667, 0.0604], ["Si", 0.1667, 0.5, 0.0969], ["Si", 0.3333, 0.8333, 0.0969], ["Si", 0.1667, 1.0, 0.0969], ["Si", 0.3333, 0.3333, 0.0969], ["Si", 0.5, 0.6667, 0.0969], ["Si", 0.5, 0.1667, 0.0969], ["Si", 0.6667, 0.5, 0.0969], ["Si", 0.8333, 0.8333, 0.0969], ["Si", 0.6667, 1.0, 0.0969], ["Si", 0.8333, 0.3333, 0.0969], ["Si", 0.0, 0.6667, 0.0969], ["Si", 0.0, 0.1667, 0.0969], ["C", 0.1667, 0.6667, 0.109], ["C", 0.3333, 0.0, 0.109], ["C", 0.1667, 0.1667, 0.109], ["C", 0.3333, 0.5, 0.109], ["C", 0.5, 0.8333, 0.109], ["C", 0.5, 0.3333, 0.109], ["C", 0.6667, 0.6667, 0.109], ["C", 0.8333, 0.0, 0.109], ["C", 0.6667, 0.1667, 0.109], ["C", 0.8333, 0.5, 0.109], ["C", 0.0, 0.8333, 0.109], ["C", 0.0, 0.3333, 0.109], ["Si", 0.1667, 0.6667, 0.1453], ["Si", 0.3333, 0.0, 0.1453], ["Si", 0.1667, 0.1667, 0.1453], ["Si", 0.3333, 0.5, 0.1453], ["Si", 0.5, 0.8333, 0.1453], ["Si", 0.5, 0.3333, 0.1453], ["Si", 0.6667, 0.6667, 0.1453], ["Si", 0.8333, 0.0, 0.1453], ["Si", 0.6667, 0.1667, 0.1453], ["Si", 0.8333, 0.5, 0.1453], ["Si", 0.0, 0.8333, 0.1453], ["Si", 0.0, 0.3333, 0.1453], ["C", 1.0, 0.5, 0.1573], ["C", 0.1667, 0.8333, 0.1573], ["C", 0.0, 0.0, 0.1573], ["C", 0.1667, 0.3333, 0.1573], ["C", 0.3333, 0.6667, 0.1573], ["C", 0.3333, 0.1667, 0.1573], ["C", 0.5, 0.5, 0.1573], ["C", 0.6667, 0.8333, 0.1573], ["C", 0.5, 1.0, 0.1573], ["C", 0.6667, 0.3333, 0.1573], ["C", 0.8333, 0.6667, 0.1573], ["C", 0.8333, 0.1667, 0.1573], ["Si", 1.0, 0.5, 0.1938], ["Si", 0.1667, 0.8333, 0.1938], ["Si", 0.0, 0.0, 0.1938], ["Si", 0.1667, 0.3333, 0.1938], ["Si", 0.3333, 0.6667, 0.1938], ["Si", 0.3333, 0.1667, 0.1938], ["Si", 0.5, 0.5, 0.1938], ["Si", 0.6667, 0.8333, 0.1938], ["Si", 0.5, 1.0, 0.1938], ["Si", 0.6667, 0.3333, 0.1938], ["Si", 0.8333, 0.6667, 0.1938], ["Si", 0.8333, 0.1667, 0.1938], ["C", 0.1667, 0.6667, 0.2059], ["C", 0.3333, 0.0, 0.2059], ["C", 0.1667, 0.1667, 0.2059], ["C", 0.3333, 0.5, 0.2059], ["C", 0.5, 0.8333, 0.2059], ["C", 0.5, 0.3333, 0.2059], ["C", 0.6667, 0.6667, 0.2059], ["C", 0.8333, 0.0, 0.2059], ["C", 0.6667, 0.1667, 0.2059], ["C", 0.8333, 0.5, 0.2059], ["C", 0.0, 0.8333, 0.2059], ["C", 0.0, 0.3333, 0.2059], ["H", 0.1667, 0.6667, 0.2265], ["H", 0.3333, 0.0, 0.2265], ["H", 0.1667, 0.1667, 0.2265], ["H", 0.3333, 0.5, 0.2265], ["H", 0.5, 0.8333, 0.2265], ["H", 0.5, 0.3333, 0.2265], ["H", 0.6667, 0.6667, 0.2265], ["H", 0.8333, 0.0, 0.2265], ["H", 0.6667, 0.1667, 0.2265], ["H", 0.8333, 0.5, 0.2265], ["H", 0.0, 0.8333, 0.2265], ["H", 0.0, 0.3333, 0.2265], ["O", 0.0029, 0.5044, 0.5598], ["O", 0.5102, 0.0063, 0.9675], ["Ca", 0.3056, 0.4695, 0.5849], ["Ca", 0.4847, 0.6634, 0.639], ["Ca", 0.175, 0.9962, 0.5856], ["O", 0.2419, 0.3285, 0.8523], ["Ca", 0.3927, 0.7324, 0.6966], ["O", 0.8375, 0.1851, 0.9683], ["Ca", 0.5676, 0.2693, 0.6982], ["Ca", 0.9832, 0.8308, 0.9416], ["Ca", 0.1903, 0.9072, 0.88], ["Ca", 0.1693, 0.6751, 0.5855], ["O", 0.301, 0.5497, 0.6682], ["O", 0.137, 0.2839, 0.6165], ["O", 0.898, 0.0534, 0.7078], ["O", 0.3481, 0.155, 0.6239], ["O", 0.5322, 0.5394, 0.7691], ["Ca", 0.4815, 0.6519, 0.9415], ["O", 0.4571, 0.4591, 0.616], ["O", 0.5807, 0.1437, 0.6644], ["O", 0.9856, 0.4933, 0.971], ["O", 0.5003, 0.495, 0.9679], ["O", 0.997, 0.729, 0.8577], ["O", 0.1484, 0.8602, 0.6343], ["Ca", 0.663, 0.5075, 0.9395], ["O", 0.16, 0.3216, 0.5579], ["Ti", 0.9969, 0.3152, 0.6276], ["O", 0.8134, 0.3625, 0.6978], ["O", 0.9869, 0.9744, 0.559], ["O", 0.5468, 0.4032, 0.6657], ["O", 0.8252, 0.6869, 0.9124], ["O", 0.6793, 0.3391, 0.9684], ["O", 0.5178, 0.6433, 0.7146], ["O", 0.673, 0.3385, 0.5583], ["Ca", 0.6918, 0.7604, 0.8921], ["O", 0.1501, 0.6498, 0.6966], ["O", 0.962, 0.9626, 0.6078], ["Ca", 0.4755, 0.4515, 0.8688], ["O", 0.0159, 0.4907, 0.6191], ["O", 0.6981, 0.8372, 0.5582], ["O", 0.8329, 0.6569, 0.9682], ["O", 0.8321, 0.1717, 0.613], ["O", 0.1458, 0.7592, 0.9124], ["O", 0.4826, 0.3563, 0.8262], ["Ca", 0.3361, 0.9926, 0.9431], ["Ti", 0.9503, 0.7689, 0.6384], ["Ca", 0.6796, 0.989, 0.9448], ["Ca", 0.4072, 0.987, 0.6386], ["O", 0.0068, 0.0131, 0.9666], ["O", 0.3376, 0.6771, 0.9686], ["Ca", 0.7808, 0.3762, 0.6524], ["O", 0.4904, 0.5105, 0.5586], ["Ti", 0.0921, 0.1328, 0.7151], ["O", 0.5022, 0.9993, 0.5605], ["Ti", 0.2885, 0.2346, 0.8284], ["O", 0.2052, 0.1597, 0.6863], ["O", 0.825, 0.6737, 0.5594], ["Ca", 0.987, 0.1543, 0.5806], ["O", 0.7806, 0.6615, 0.7252], ["O", 0.6133, 0.8645, 0.6695], ["Ca", 0.3058, 0.3092, 0.7598], ["O", 0.8721, 0.7917, 0.8086], ["Ca", 0.0606, 0.41, 0.6972], ["Ca", 0.1603, 0.6511, 0.651], ["O", 0.2004, 0.196, 0.7959], ["Ca", 0.495, 0.3388, 0.5783], ["Ca", 0.7858, 0.9636, 0.6351], ["Ca", 0.8388, 0.5081, 0.5847], ["Ca", 0.9356, 0.5922, 0.8942], ["Ca", 0.158, 0.6382, 0.9454], ["O", 0.5118, 0.5232, 0.9075], ["O", 0.8256, 0.1612, 0.5574], ["Ca", 0.1914, 0.2043, 0.9456], ["O", 0.6703, 0.7941, 0.6068], ["O", 0.1637, 0.8309, 0.5598], ["Ca", 0.3659, 0.4099, 0.6914], ["O", 0.8561, 0.6873, 0.6083], ["O", 0.1746, 0.3275, 0.723], ["Ti", 0.8388, 0.3452, 0.9543], ["O", 0.9207, 0.6194, 0.6593], ["O", 0.3243, 0.6546, 0.5598], ["O", 0.8923, 0.9331, 0.8634], ["O", 0.3222, 0.1597, 0.559], ["Ca", 0.136, 0.0971, 0.6452], ["O", 0.9083, 0.8815, 0.6595], ["O", 0.9481, 0.2692, 0.6612], ["Ca", 0.0407, 0.9748, 0.7853], ["Ca", 0.7579, 0.8158, 0.6959], ["Ti", 0.8756, 0.7845, 0.8447], ["Ca", 0.6772, 0.1734, 0.5828], ["Ca", 0.9282, 0.6095, 0.7032], ["O", 0.1638, 0.8269, 0.9676], ["Ca", 0.516, 0.821, 0.5802], ["O", 0.648, 0.3422, 0.6142], ["O", 0.1304, 0.0666, 0.7442], ["O", 0.8555, 0.3911, 0.9214], ["Ti", 0.4975, 0.338, 0.6328], ["Ti", 0.8195, 0.8122, 0.5837], ["O", 0.6619, 0.8184, 0.9683], ["Ca", 0.0923, 0.1304, 0.8758], ["O", 0.3383, 0.1607, 0.9675], ["O", 0.5781, 0.8458, 0.9136], ["O", 0.3621, 0.7638, 0.6185], ["O", 0.4869, 0.3719, 0.7259], ["Ca", 0.6391, 0.5706, 0.8085], ["O", 0.6833, 0.6434, 0.8505], ["O", 0.1614, 0.356, 0.9677], ["Ca", 0.747, 0.1125, 0.686], ["O", 0.2232, 0.0676, 0.8462], ["O", 0.1776, 0.0642, 0.9092], ["Ti", 0.5922, 0.5616, 0.7363]]}, "definitions": "The barrier for holes is the channel's valence edge less the insulator's, and that for electrons is the insulator's conduction edge less the channel's. By our own rule, the glass's valence edge passes over one filled level for every 20 anions, which in oxides usually puts it 0.2 to 0.7 eV under the highest, and with nitrogen can put it further. Its conduction edge passes over up to as many empty levels that are spread over fewer than ten atoms.", "run_times": ["r²SCAN and HSE06 on the channel's crystal (8 atoms): 8 s on 16 vCPUs (Intel Xeon).", "melt, quench and vibrations of the glass with PET-MAD, 6 runs (110 atoms): 1,774 to 5,575 s each on 4 vCPUs (AMD EPYC).", "r²SCAN relaxation of the glass in the DFT code, 6 runs (110 atoms): 183 to 879 s each on 16 vCPUs (Intel Xeon).", "levels of the glass in the DFT code, once with HSE06 and twice with dielectric-dependent PBE0, 6 runs (110 atoms): 366 to 695 s each on 16 vCPUs (AMD EPYC, Intel Xeon).", "melt and quench of the insulator on the channel with PET-MAD, 10 runs (279 atoms): 782 to 3,190 s each on 16 vCPUs (AMD EPYC, Intel Xeon).", "r²SCAN relaxation of the stack in the DFT code, 10 runs (375 atoms): 190 to 573 s each on 16 vCPUs (AMD EPYC, Intel Xeon)."]}